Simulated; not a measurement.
{"material": "amorphous SiO₂/largely crystalline HfO₂ with an oxide layer of 75% Lu and 25% Ba", "family": "dipole layers between amorphous silica and largely crystalline hafnia", "design": {"dopant": "Lu", "codopant": "Ba", "share": 25}, "added_cations_1e14_per_cm2": {"Ba": 1.81, "Lu": 5.44}, "method": "Learned potentials made this structure. NEP89 quenched the two films, and PET-MAD relaxed them, and then, with every mass set to 25 u, melted the middle of the stack at 5000 K, held it at 3200 K for 4.5 ps, cooled it to 1400 K in 9 ps and then to 100 K, and relaxed it. r²SCAN at 500 eV (PAW, Γ point, dipole correction) then relaxed it for up to 12 steps, towards 0.12 eV/Å. Atoms tagged 0 stayed where the potentials put them, and those tagged 2 moved as one body. The undoped stacks' and crystalline oxides' values were calculated beforehand in the DFT code, with the same PAW files. A threshold shift is the vacuum step of a blank, which is the same stack with a layer of HfO₂, less this stack's.", "check_against_measurements": "This method missed its check: for six elements, differences between mean shifts were 0.32 V off, where 0.25 was allowed and predicting no change gives 0.44. That supports a large change's direction, and not its size. The other quantities are unchecked. No measured shift was compared for Ba. No measured shift was compared for Lu.", "limits": "There is no silicon channel, gate metal or fixed charge, and the layer was put at the interface by hand. The potentials have no explicit long-range electrostatics. PET-MAD's energies favour large dipoles more than r²SCAN's do, so it probably exaggerates differences between layers. The slab's free faces can set its gap. The melt's height is fixed by an assumed volume for each oxide, which the added thickness mostly repeats.", "note": "This is one small glass. Its step scatters from glass to glass by 0.6 to 1.2 V, depending on the layer, so only the mean of many is a prediction. A state's shares are as the DFT code divides it among the atoms, and another division would give other shares.", "zero_of_the_shifts": "The blank only adds HfO₂ to HfO₂, which should shift nothing, yet its vacuum step lies 0.26 ± 0.05 V from that of the stack with no layer, for an unknown cause. So the zero of these shifts is unsure by about that much, and those from the blank were mostly more negative than the measured ones.", "threshold_shift_of_all_cells_V": {"mean": -0.548, "standard_error": 0.073, "cells": 128, "mean_from_the_stack_with_no_layer": -0.284}, "r2SCAN": {"vacuum_step_hafnia_less_silica_eV": -0.707, "slab_gap_eV": 3.943, "highest_filled_state_shares": {"Si": 0.0, "O": 0.95, "Hf": 0.04, "Lu": 0.01, "Ba": 0.0}, "lowest_empty_state_shares": {"Si": 0.01, "O": 0.42, "Hf": 0.55, "Lu": 0.02, "Ba": 0.0}, "threshold_shift_V": -0.909, "largest_force_left_eV_per_angstrom": 0.198, "dopants": {"Ba": {"effective_coordination_number": 6.03, "oxygen_bond_angstrom": 2.861, "share_of_its_oxygens_on_Si": 0.36, "share_of_its_oxygens_on_Hf": 0.64}, "Lu": {"effective_coordination_number": 5.2, "oxygen_bond_angstrom": 2.181, "share_of_its_oxygens_on_Si": 0.36, "share_of_its_oxygens_on_Hf": 0.6}}, "Si_O_Si_bridges": 44, "oxygens_on_one_Si": 8, "O_O_bonds": 0}, "structure_from_the_learned_potentials": {"cell_angstrom": [10.5, 10.5, 29.0], "elements": "Si O Si O O O O O O Si O O O O Si Si O Si O Si O O O O Si O Si Si O O Si O O Si Si Si O O O Si O Si O O O Si Si Si Si O O O O O O O O O O O Si Si O O Si O O Si O O O O Hf O O O O O O O O O O O Hf Hf Hf O Hf O O O O O Hf Hf O O Hf O Hf O O O Hf O O O O Hf Hf O O Hf O O O O Hf Hf O O Hf Hf O O Hf O O Hf O O O Hf Hf O O O Hf O Hf O Hf O O Lu O O O O O O Ba Lu Lu O Lu Ba O O Lu Lu O", "tags": "1110101011001010111000011000011000001001101011011110011011100010000111001111212221121112122211122121222212112221222121112112111221111221122122221111111111111111111", "positions_angstrom": [[6.767, 0.388, 14.023], [10.162, 1.864, 10.388], [2.807, 9.662, 11.282], [9.895, 1.526, 6.085], [10.352, 4.54, 11.012], [2.95, 8.216, 5.363], [2.962, 8.879, 12.687], [3.954, 6.67, 8.788], [8.803, 2.976, 12.429], [9.339, 3.214, 10.918], [7.539, 0.433, 5.317], [5.524, 9.154, 5.288], [1.191, 9.762, 11.083], [8.316, 4.594, 7.729], [7.822, 9.396, 11.436], [4.426, 3.384, 8.611], [3.727, 2.92, 12.582], [7.271, 4.532, 8.941], [2.102, 2.412, 10.357], [0.412, 2.685, 6.628], [1.203, 8.597, 7.274], [1.874, 0.763, 8.252], [1.94, 2.366, 6.212], [7.196, 5.968, 9.681], [6.309, 6.956, 10.609], [10.326, 4.081, 6.063], [7.068, 9.426, 5.758], [8.041, 10.284, 8.358], [0.317, 2.795, 8.257], [5.782, 8.186, 9.675], [3.493, 2.216, 11.196], [9.375, 7.399, 7.308], [2.1, 6.208, 6.857], [9.219, 7.242, 5.691], [4.06, 9.236, 6.018], [2.875, 1.327, 7.062], [9.373, 9.168, 11.905], [3.12, 4.274, 8.282], [8.546, 5.795, 5.366], [7.76, 3.321, 13.665], [5.318, 10.397, 14.492], [1.636, 7.568, 6.084], [7.322, 7.829, 11.586], [5.764, 4.244, 8.258], [8.004, 3.522, 10.008], [1.093, 5.606, 11.045], [8.265, 1.59, 6.194], [4.344, 8.203, 8.988], [0.116, 8.551, 11.094], [4.59, 2.864, 10.148], [7.764, 10.047, 9.94], [0.289, 7.352, 5.158], [3.415, 0.221, 6.019], [0.552, 7.107, 11.781], [3.3, 8.897, 9.982], [9.588, 9.929, 8.022], [8.592, 3.724, 15.002], [5.575, 6.72, 18.023], [7.083, 10.322, 12.501], [7.849, 1.303, 7.772], [10.303, 8.498, 8.072], [2.657, 5.803, 8.332], [1.532, 5.918, 9.511], [7.112, 9.356, 7.39], [8.732, 4.411, 6.185], [4.313, 8.902, 7.569], [8.168, 8.371, 5.157], [0.99, 1.828, 9.347], [3.541, 0.585, 11.476], [10.301, 8.068, 9.608], [4.19, 2.051, 7.708], [7.878, 3.098, 5.692], [4.937, 4.552, 18.472], [4.848, 2.655, 19.124], [10.229, 9.468, 16.129], [7.217, 0.942, 17.582], [0.783, 4.206, 23.842], [7.695, 7.94, 19.396], [4.285, 4.207, 23.842], [0.784, 9.456, 23.843], [9.536, 1.797, 21.833], [0.57, 2.887, 19.784], [2.756, 4.322, 19.061], [7.784, 9.455, 23.842], [8.264, 9.669, 16.854], [2.643, 2.457, 19.776], [5.682, 7.814, 19.714], [4.286, 9.455, 23.842], [2.477, 9.804, 19.476], [6.035, 9.773, 22.023], [6.033, 1.8, 21.833], [9.536, 9.772, 22.022], [7.794, 0.468, 20.284], [1.188, 8.246, 19.914], [9.608, 1.253, 19.55], [2.534, 8.305, 23.413], [4.281, 7.015, 23.78], [0.653, 5.698, 20.229], [9.536, 3.056, 23.415], [9.517, 9.859, 18.675], [4.285, 5.64, 22.312], [7.787, 4.206, 23.843], [7.787, 7.014, 23.783], [4.286, 1.766, 23.79], [9.615, 4.365, 19.68], [2.534, 4.524, 22.024], [2.295, 6.646, 17.606], [2.298, 1.35, 18.19], [9.536, 4.52, 22.02], [6.035, 3.055, 23.416], [9.536, 8.304, 23.414], [3.997, 0.546, 20.205], [0.785, 7.014, 23.787], [4.286, 0.393, 22.317], [2.529, 7.051, 21.829], [4.426, 5.842, 20.164], [0.786, 1.765, 23.788], [3.678, 8.21, 19.666], [2.455, 6.486, 19.658], [0.898, 7.812, 16.622], [2.537, 1.803, 21.835], [6.733, 4.399, 17.575], [9.681, 8.145, 19.777], [2.535, 3.057, 23.417], [0.916, 0.401, 20.266], [0.587, 6.622, 15.036], [0.986, 0.506, 16.795], [6.036, 4.523, 22.025], [6.036, 7.048, 21.831], [6.091, 0.942, 19.305], [8.042, 5.533, 20.135], [10.017, 1.701, 17.436], [7.912, 10.376, 15.041], [7.786, 0.39, 22.315], [0.784, 5.642, 22.313], [9.962, 7.275, 18.015], [4.034, 4.743, 16.762], [7.785, 1.764, 23.785], [0.786, 0.392, 22.316], [8.374, 2.812, 19.31], [7.787, 5.639, 22.313], [9.538, 7.048, 21.831], [6.035, 8.305, 23.413], [2.536, 9.776, 22.026], [2.725, 8.313, 15.363], [4.12, 6.786, 16.323], [3.921, 6.059, 14.335], [5.184, 6.208, 11.416], [5.706, 9.596, 18.814], [6.833, 2.011, 13.95], [1.956, 1.044, 15.234], [1.943, 9.402, 17.583], [1.504, 4.064, 16.679], [2.202, 6.998, 13.587], [3.314, 10.158, 14.41], [9.503, 4.674, 17.721], [7.844, 6.271, 17.9], [8.498, 6.594, 14.079], [6.794, 4.576, 13.295], [2.286, 5.365, 12.083], [4.679, 4.79, 12.832], [8.178, 2.959, 17.028], [7.726, 7.825, 16.352]]}, "structure_after_r2SCAN": {"cell_angstrom": [10.5, 10.5, 29.0], "elements": "Si O Si O O O O O O Si O O O O Si Si O Si O Si O O O O Si O Si Si O O Si O O Si Si Si O O O Si O Si O O O Si Si Si Si O O O O O O O O O O O Si Si O O Si O O Si O O O O Hf O O O O O O O O O O O Hf Hf Hf O Hf O O O O O Hf Hf O O Hf O Hf O O O Hf O O O O Hf Hf O O Hf O O O O Hf Hf O O Hf Hf O O Hf O O Hf O O O Hf Hf O O O Hf O Hf O Hf O O Lu O O O O O O Ba Lu Lu O Lu Ba O O Lu Lu O", "tags": "1110101011001010111000011000011000001001101011011110011011100010000111001111212221121112122211122121222212112221222121112112111221111221122122221111111111111111111", "positions_angstrom": [[7.12, 0.147, 14.115], [10.13, 1.731, 10.281], [2.893, 9.584, 11.238], [9.895, 1.526, 6.085], [10.304, 4.447, 10.93], [2.95, 8.216, 5.363], [3.31, 8.744, 12.546], [3.954, 6.67, 8.788], [8.903, 2.694, 12.329], [9.334, 3.086, 10.83], [7.539, 0.433, 5.317], [5.524, 9.154, 5.288], [1.267, 9.659, 11.29], [8.316, 4.594, 7.729], [7.877, 9.386, 11.435], [4.426, 3.384, 8.611], [3.689, 2.69, 12.611], [7.272, 4.532, 8.939], [2.063, 2.355, 10.361], [0.412, 2.685, 6.628], [1.203, 8.597, 7.274], [1.874, 0.763, 8.252], [1.94, 2.366, 6.212], [7.211, 5.98, 9.664], [6.316, 6.967, 10.602], [10.326, 4.081, 6.063], [7.068, 9.426, 5.758], [8.041, 10.284, 8.358], [0.317, 2.795, 8.257], [5.735, 8.207, 9.705], [3.461, 2.121, 11.162], [9.375, 7.399, 7.308], [2.1, 6.208, 6.857], [9.219, 7.242, 5.691], [4.06, 9.236, 6.018], [2.875, 1.327, 7.062], [9.412, 9.072, 11.897], [3.12, 4.274, 8.282], [8.546, 5.795, 5.366], [8.052, 3.122, 13.657], [5.622, 10.361, 14.584], [1.636, 7.568, 6.084], [7.316, 7.844, 11.571], [5.764, 4.244, 8.258], [7.969, 3.478, 9.993], [1.07, 5.49, 10.936], [8.265, 1.59, 6.194], [4.318, 8.199, 8.978], [0.181, 8.478, 11.122], [4.549, 2.922, 10.183], [7.784, 10.032, 9.936], [0.289, 7.352, 5.158], [3.415, 0.221, 6.019], [0.592, 6.984, 11.725], [3.152, 8.833, 9.86], [9.588, 9.929, 8.022], [8.981, 3.786, 14.796], [5.96, 6.138, 17.71], [7.205, 10.387, 12.48], [7.849, 1.303, 7.772], [10.303, 8.498, 8.072], [2.657, 5.803, 8.332], [1.448, 5.894, 9.41], [7.112, 9.356, 7.39], [8.732, 4.411, 6.185], [4.313, 8.902, 7.569], [8.168, 8.371, 5.157], [0.984, 1.786, 9.312], [3.65, 0.498, 11.224], [10.374, 8.104, 9.607], [4.19, 2.051, 7.708], [7.878, 3.098, 5.692], [5.289, 3.987, 18.132], [5.179, 2.096, 18.782], [10.516, 8.934, 15.884], [7.601, 0.419, 17.288], [1.172, 3.638, 23.492], [8.076, 7.467, 18.921], [4.674, 3.639, 23.492], [1.174, 8.888, 23.493], [9.926, 1.229, 21.483], [0.934, 2.346, 19.499], [3.104, 3.788, 18.684], [8.174, 8.887, 23.492], [8.545, 9.063, 16.728], [2.98, 1.93, 19.424], [6.075, 7.263, 19.366], [4.675, 8.887, 23.492], [2.856, 9.253, 19.15], [6.425, 9.205, 21.673], [6.422, 1.232, 21.483], [9.925, 9.204, 21.672], [8.157, -0.094, 19.947], [1.559, 7.692, 19.554], [9.962, 0.719, 19.252], [2.923, 7.737, 23.063], [4.671, 6.447, 23.43], [1.03, 5.166, 19.888], [9.925, 2.488, 23.065], [9.927, 9.309, 18.4], [4.674, 5.072, 21.962], [8.176, 3.638, 23.493], [8.177, 6.446, 23.433], [4.676, 1.198, 23.44], [10.008, 3.814, 19.319], [2.924, 3.956, 21.674], [2.659, 6.123, 17.275], [2.642, 0.818, 17.858], [9.925, 3.952, 21.67], [6.424, 2.487, 23.066], [9.925, 7.736, 23.064], [4.397, -0.035, 19.865], [1.174, 6.446, 23.437], [4.676, -0.175, 21.967], [2.918, 6.483, 21.479], [4.804, 5.267, 19.83], [1.175, 1.197, 23.438], [4.076, 7.652, 19.271], [2.834, 5.918, 19.309], [1.238, 7.326, 16.376], [2.926, 1.235, 21.485], [7.098, 3.8, 17.305], [10.052, 7.521, 19.48], [2.924, 2.489, 23.067], [1.303, -0.138, 19.927], [0.95, 6.27, 14.713], [1.247, -0.008, 16.536], [6.426, 3.955, 21.675], [6.425, 6.48, 21.481], [6.446, 0.407, 18.983], [8.469, 5.069, 19.774], [10.341, 1.21, 17.143], [8.201, 9.724, 14.856], [8.176, -0.178, 21.965], [1.174, 5.074, 21.963], [10.312, 6.702, 17.685], [4.421, 4.223, 16.409], [8.174, 1.196, 23.435], [1.176, -0.176, 21.966], [8.735, 2.285, 19.007], [8.177, 5.071, 21.963], [9.928, 6.48, 21.481], [6.424, 7.737, 23.063], [2.925, 9.208, 21.676], [3.15, 7.893, 15.131], [4.475, 6.293, 16.057], [4.104, 5.608, 14.09], [5.235, 6.162, 11.411], [6.116, 9.051, 18.431], [7.526, 1.731, 14.401], [2.158, 0.623, 14.972], [2.288, 8.902, 17.269], [1.92, 3.562, 16.115], [2.536, 6.755, 13.335], [3.683, 9.816, 14.386], [9.903, 4.107, 17.383], [8.226, 5.671, 17.524], [8.872, 6.422, 13.822], [6.892, 4.151, 13.205], [2.326, 5.147, 11.843], [4.896, 4.448, 12.59], [8.538, 2.432, 16.661], [8.022, 7.258, 16.052]]}, "run_times": ["melt and quench of 2 cells with the learned potential PET-MAD, 64 runs (163 atoms): 1,997 to 6,034 s each on 4 vCPUs (AMD EPYC, Intel Xeon).", "r²SCAN relaxation, 128 runs (163 atoms): 150 to 2,032 s each on 16 vCPUs (AMD EPYC, Intel Xeon).", "HSE06 single point, 4 runs (163 atoms): 460 to 1,134 s each on 16 vCPUs (AMD EPYC, Intel Xeon)."]}